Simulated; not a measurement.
{"what": "Modifying a surface, as before an etch: added O, on bare Nb(100)", "coverage": "12 O atoms in the cell, which is 13.8 per nm², or 3/2 for each (1×1) cell of the unreconstructed face", "series": "The coverage changes, through 1, 2, 4, 6, 8, 12, 16 and 24 in the cell.", "method": "Plane-wave PAW DFT in our DFT code, with a smooth cutoff centred on 570 eV, a shifted 4×4 mesh, a dipole correction, and Gaussian smearing of 0.2 eV, extrapolated to zero. Slabs and gases were relaxed in r²SCAN+rVV10. RPBE and rev-vdW-DF2 are single points on the r²SCAN+rVV10 structures and lattice, and of those only rev-vdW-DF2 has dispersion. The cell keeps the untreated lattice, so a modified layer can be strained. Energies have no zero-point, thermal or spin–orbit terms, and none is a barrier. Each slab's energy had a search for lower electronic states, spin-polarised ones included. Each gas is the lowest of a few shapes, in each functional's own lowest spin, which needn't be the measured ground state.", "starting_surface": "Nb₅₆, over 86.8 Å². The slab was cut from the bulk crystal, with 7 atomic layers. The lowest 2 are held at the bulk's places.", "search": "Basin hopping with short anneals, on the learned potentials PET-MAD-XS and PET-MAD-S (1.6), which have no spin, tried 15,566 structures, with the added atoms on the surface, in its bonds and beneath it. From the lowest, 400 more were tried on another learned potential. The surface's own atoms could move, but none was added or lost. A structure didn't count if a molecule had come off, if two like added atoms had bonded, if one lay among the held atoms, or if it stood over 6 Å above the starting top. DFT calculated 15 of them and relaxed 4, with PET-MAD-S choosing the optimiser's steps. 5 others went uncalculated, for want of time. The lowest in this cell needn't be the real surface's form, nor one that it can reach.", "known_errors": "This kind's check against measurements passed for structures, and missed for energies and levels. In r²SCAN+rVV10, 25 bond lengths of adatoms on metals, Si and Ge were off by a mean 1.3% (0.03 Å), and the commonest site was right in all 30 layers, though for I on Ni(100) the lowest structure was a rebuilt one, and not the measured overlayer. It overbound H, O, Cl and I on metals by a mean 12% of the bond to the free atom (0.41 eV in 14 cases, against a mark of 8%), and by 28% in the four with a halogen. On those 14, rev-vdW-DF2 erred by 12% and RPBE by 5%. They take the lowest calculated coverage, which can be below the measured one. In r²SCAN+rVV10, eight changes of a work function, ionisation energy or electron affinity were off by a mean 38% (0.51 eV, against a mark of 25%), and 11 of 12 measured signs were right. The largest error was 87% (2.6 eV), for O on diamond, where the search found a rebuilt layer that the real surface needn't have. Against nine measured enthalpies of reactions among main-group gases, the bare electronic energies were off by a mean 2% (0.16 eV) in r²SCAN+rVV10, 8% in RPBE, 5% in rev-vdW-DF2 and 2% in HSE06. Against four of tungsten's fluorides, which also lack spin–orbit coupling, r²SCAN+rVV10 overbound by a mean 7% (0.9 eV). Removal energies haven't been checked against measurements, and aren't etch rates. They can jump by several eV between coverages, with how well the hole heals. Of about 1,600 whose remaining atoms another calculation also reached, a fifth were over 10% lower with the rest in its lowest known form. RPBE's removal energies can be far below the others'. In one test each on Si, TiN and HfO₂, relaxing the slabs in RPBE at its own volume raised them by 1, 5 and 19% (up to 0.65 eV), which closed under a fifth of that difference. A second search, twice as hard and from another seed, ended over 0.05 eV a cell above or below the first in 3 of 78 plain overlayers, and in 33 of 76 rebuilt layers. Those 33 differed by a median 3% of the mean reaction energy (0.04 eV), and four by over 10%. On the same structures and one k-point, VASP differed from our DFT code by a mean 0.7% in both 173 reaction energies (0.01 eV) and 100 removal energies (0.03 eV). Lower structures can still have been missed. A rebuilt layer's shift of levels depends on the structure that its search ended in, which all the methods share. In 76 such layers a second search moved it by a mean 22% (0.24 eV) in r²SCAN+rVV10, and by up to 2 eV, with a change of sign. It moved 78 plain overlayers' shifts by a mean 4%, and seven of those by 0.05 to 0.5 eV.", "doubts": ["Some of these results are doubtful; see the notes after them."], "lowest_structure_in_r²SCAN+rVV10": "Back bonds broken in the cell: 1. Added atoms that lie beneath a neighbour: 2.", "reaction_energies_eV (negative is downhill)": [{"reaction": "1/2 O₂(g) → O(surface)", "mean_from_the_starting_surface": {"r²SCAN+rVV10": -4.96, "RPBE": -4.16, "rev-vdW-DF2": -4.72}, "methods_on_its_sign": "they agree", "mean_from_8_to_12_in_the_cell": {"r²SCAN+rVV10": -4.54, "RPBE": -3.64, "rev-vdW-DF2": -4.25}}, {"reaction": "O(g) → O(surface)", "mean_from_the_starting_surface": {"r²SCAN+rVV10": -7.8, "RPBE": -7.05, "rev-vdW-DF2": -7.8}, "methods_on_its_sign": "they agree"}, {"reaction": "H₂O(g) → O(surface) + H₂(g)", "mean_from_the_starting_surface": {"r²SCAN+rVV10": -2.48, "RPBE": -1.79, "rev-vdW-DF2": -2.29}, "methods_on_its_sign": "they agree"}], "taking_off_an_atom": {"about": "The energy to take one atom of the surface into the gas, alone or with ligands from within 5 Å. PET-MAD-S ranked up to 12 unlike atoms that have enough within that reach, mostly with only their own and the nearest others, and DFT relaxed what the easiest of those left behind. That had no further search, so each value is an upper bound on its reaction's energy in this cell. A lone atom was taken from a modified site. Bonds and moves are net changes, since a like atom can drop into the hole. Only these products were tried.", "from_this_surface": [{"leaves_as": "Nb(g)", "its_unpaired_electrons_in_r²SCAN+rVV10": 5, "energy_eV": {"r²SCAN+rVV10": 7.57, "RPBE": 6.79, "rev-vdW-DF2": 8.11}, "methods_on_the_sign": "they agree", "bonds_cut": {"Nb–Nb": 5, "Nb–O": 2}, "atoms_tried": 12, "largest_move_of_the_rest_Å": 0.27, "doubts": ["Some of these results are doubtful; see the notes after them."], "notes_on_the_results": {"doubts": ["It's magnetic in r²SCAN+rVV10 (2.2 μB over all atoms) but hardly or not at all in RPBE, so that may be r²SCAN's known excess of magnetism."]}}, {"leaves_as": "NbO₂(g)", "its_unpaired_electrons_in_r²SCAN+rVV10": 1, "energy_eV": {"r²SCAN+rVV10": 7.95, "RPBE": 5.26, "rev-vdW-DF2": 7.32}, "methods_on_the_sign": "they agree", "bonds_cut": {"Nb–Nb": 4, "Nb–O": 8}, "net_bonds_gained_by_the_rest": {"Nb–O": 1}, "its_ligands": "It had 2 of its 2 ligands, but by the net change it left 1 of those behind, and took 1 from other atoms.", "atoms_tried": 12, "largest_move_of_the_rest_Å": 1.64, "doubts": ["Some of these results are doubtful; see the notes after them."], "notes_on_the_results": {"doubts": ["It's magnetic in r²SCAN+rVV10 (1.8 μB over all atoms) but hardly or not at all in RPBE, so that may be r²SCAN's known excess of magnetism."]}}], "from_the_starting_surface": [{"leaves_as": "Nb(g)", "its_unpaired_electrons_in_r²SCAN+rVV10": 5, "energy_eV": {"r²SCAN+rVV10": 7.13, "RPBE": 6.56, "rev-vdW-DF2": 7.65}, "methods_on_the_sign": "they agree", "bonds_cut": {"Nb–Nb": 4}, "atoms_tried": 3, "largest_move_of_the_rest_Å": 0.21, "doubts": ["Some of these results are doubtful; see the notes after them."], "notes_on_the_results": {"doubts": ["It's magnetic in r²SCAN+rVV10 (2.5 μB over all atoms) but hardly or not at all in RPBE, so that may be r²SCAN's known excess of magnetism."]}}]}, "the_modified_layer": {"about": "All in r²SCAN+rVV10, as means over each group. For the surface's own atoms, two numbers are the values before and after the modification. Bonds are judged by distance. A back bond joins two of the starting surface's atoms, other than H and terminal groups, and counts as broken once it's 25% longer or another atom has gone into it. ICOHP (more negative for a stronger covalent bond, and not a bond energy) and the bond order ICOBI come from our DFT code's own, still provisional projection, and compare only between bonds of the same elements. Bader's charges are left out where their basins are in doubt. Löwdin's depend on the projection, and show only trends.", "added_atoms": [{"atoms": "4 O, bonded to 4 Nb", "height_over_those_Å": 0.69, "Bader_charge_e": -1.3, "Löwdin_charge_e": -0.66, "O–Nb": {"length_Å": 2.122, "range_Å": [2.0, 2.27], "ICOHP_eV": -3.55, "ICOBI": 0.45}}, {"atoms": "3 O, bonded to 2 Nb", "height_over_those_Å": 1.19, "Bader_charge_e": -1.13, "Löwdin_charge_e": -0.6, "O–Nb": {"length_Å": 1.92, "range_Å": [1.89, 1.96], "ICOHP_eV": -6.37, "ICOBI": 0.91}}, {"atoms": "2 O, bonded to 6 Nb, with at least one of those over 0.6 Å above it", "height_over_those_Å": 0.04, "Bader_charge_e": -1.39, "Löwdin_charge_e": -0.6, "O–Nb": {"length_Å": 2.198, "range_Å": [2.01, 2.31], "ICOHP_eV": -2.66, "ICOBI": 0.31}}, {"atoms": "2 O, bonded to 5 Nb", "height_over_those_Å": 0.79, "Bader_charge_e": -1.34, "Löwdin_charge_e": -0.7, "O–Nb": {"length_Å": 2.22, "range_Å": [2.08, 2.37], "ICOHP_eV": -2.7, "ICOBI": 0.34}}, {"atoms": "1 O, bonded to 3 Nb", "height_over_those_Å": 1.01, "Bader_charge_e": -1.23, "Löwdin_charge_e": -0.65, "O–Nb": {"length_Å": 2.059, "range_Å": [1.97, 2.23], "ICOHP_eV": -4.36, "ICOBI": 0.57}}], "lowest_and_highest_added_atom_over_the_starting_top_Å": [-4.67, 1.85], "mean_distance_to_the_nearest_like_added_atom_Å": {"O": 2.95}, "the_surface's_atoms": [{"atoms": "16 Nb, bonded to 1 O of the added atoms", "rise_Å": 0.07, "Bader_charge_e": [0.04, 0.23], "change_of_Löwdin_charge_e": 0.11, "back_bonds_an_atom": {"before": 8.2, "kept": 8.2, "broken": 0.1, "new": {"Nb": 0.2}}, "kept_back_bonds": {"to": "Nb", "length_Å": [2.849, 2.918], "ICOHP_eV": [-1.87, -1.65], "ICOBI": [0.473, 0.42]}}, {"atoms": "3 Nb, bonded to 2 O of the added atoms", "rise_Å": 0.3, "Bader_charge_e": [-0.06, 0.7], "change_of_Löwdin_charge_e": 0.42, "back_bonds_an_atom": {"before": 6.0, "kept": 6.0, "new": {"Nb": 1.0}}, "kept_back_bonds": {"to": "Nb", "length_Å": [2.807, 2.945], "ICOHP_eV": [-2.04, -1.55], "ICOBI": [0.583, 0.43]}}, {"atoms": "3 Nb, bonded to 3 O of the added atoms", "rise_Å": 0.41, "Bader_charge_e": [-0.1, 1.09], "change_of_Löwdin_charge_e": 0.67, "back_bonds_an_atom": {"before": 4.3, "kept": 4.3, "new": {"Nb": 1.7}}, "kept_back_bonds": {"to": "Nb", "length_Å": [2.771, 2.961], "ICOHP_eV": [-2.19, -1.48], "ICOBI": [0.643, 0.417]}}, {"atoms": "4 Nb, bonded to 4 O of the added atoms", "rise_Å": 0.61, "Bader_charge_e": [-0.07, 1.45], "change_of_Löwdin_charge_e": 0.83, "back_bonds_an_atom": {"before": 5.8, "kept": 5.5, "broken": 0.2, "new": {"Nb": 1.0}}, "kept_back_bonds": {"to": "Nb", "length_Å": [2.795, 3.069], "ICOHP_eV": [-2.09, -1.05], "ICOBI": [0.597, 0.311]}}], "broken_back_bonds_in_the_cell": 1, "the_cell's_net_and_summed_absolute_moments_μB": {"before": [0.0, 4.4], "after": [-0.21, 2.3], "note": "2.0 of that last sum lies on the held atoms at the slab's back, and not in the modified layer."}}, "levels_eV": {"work_function_before_and_after": {"r²SCAN+rVV10": [3.66, 4.06], "RPBE": [3.42, 3.85], "rev-vdW-DF2": [3.86, 4.33]}, "its_change": {"r²SCAN+rVV10": 0.4, "RPBE": 0.42, "rev-vdW-DF2": 0.46}}, "other_structures": {"others_that_r²SCAN+rVV10_relaxed_to_within_0.01_to_0.2_eV_a_cell": 1, "some_with_other_sites_or_bonds (which needn't be the next lowest)": [{"r²SCAN+rVV10_energy_above_this_one_eV_a_cell": 2.19, "added_atoms": "6 O bonded to 2 Nb; 4 O bonded to 4 Nb; 2 O bonded to 5 Nb. Broken bonds of the surface's own: 0."}]}, "structure": {"about": "Relaxed in r²SCAN+rVV10, in Cartesian Å, and without its 16 deepest atoms.", "cell": [[9.317, 0.0, 0.0], [0.0, 9.317, 0.0], [0.0, 0.0, 29.0]], "added": ["O 5.64 7.83 13.55", "O 5.55 1.49 13.53", "O 7.83 3.84 13.41", "O 2.82 2.96 12.59", "O 0.70 4.85 12.57", "O 2.55 6.93 12.52", "O 4.74 4.81 12.45", "O 8.04 8.11 12.13", "O 1.12 1.25 12.13", "O 7.89 1.33 12.11", "O 9.28 0.01 8.80", "O 2.32 4.67 7.04"], "others": ["Nb 6.38 0.03 12.59", "Nb 9.17 2.88 12.35", "Nb 4.69 2.46 12.15", "Nb 4.72 6.99 12.12", "Nb 0.25 6.81 12.06", "Nb 6.77 4.62 12.05", "Nb 2.64 4.84 12.04", "Nb 2.37 8.97 11.97", "Nb 9.19 0.11 10.81", "Nb 2.27 2.27 10.54", "Nb 7.04 7.07 10.44", "Nb 9.29 4.71 10.42", "Nb 7.01 2.35 10.41", "Nb 4.63 0.05 10.40", "Nb 2.32 7.04 10.25", "Nb 4.73 4.70 10.14", "Nb 2.31 4.63 9.05", "Nb 9.28 2.32 8.74", "Nb 9.25 7.07 8.72", "Nb 4.62 2.31 8.71", "Nb 2.21 0.03 8.70", "Nb 4.67 7.08 8.68", "Nb 7.00 0.03 8.68", "Nb 7.01 4.69 8.64", "Nb 2.31 2.37 7.06", "Nb 4.60 0.01 7.05", "Nb 0.03 4.66 7.05", "Nb 6.98 6.97 7.03", "Nb 6.97 2.38 7.03", "Nb 2.31 6.93 7.01", "Nb 4.60 4.66 7.00", "Nb 9.31 0.02 6.72", "Nb 6.98 4.66 5.29", "Nb 4.66 2.33 5.29", "Nb 2.35 0.01 5.29", "Nb 4.66 6.99 5.28", "Nb 6.96 0.01 5.28", "Nb 9.31 2.36 5.27", "Nb 9.31 6.97 5.26", "Nb 2.33 4.65 5.01"]}, "notes_on_the_results": {"doubts": ["It's magnetic in r²SCAN+rVV10 (2.3 μB over all atoms) but hardly or not at all in RPBE, so that may be r²SCAN's known excess of magnetism.", "Of the starting surface: It's magnetic in r²SCAN+rVV10 (4.4 μB over all atoms) but hardly or not at all in RPBE, so that may be r²SCAN's known excess of magnetism."]}, "run_times": ["r²SCAN+rVV10 relaxation of the starting surface in our DFT code, with other functionals' single points (56 atoms): 2,202 s on 32 vCPUs (AMD EPYC).", "r²SCAN+rVV10 relaxations of a gas in our DFT code, with other functionals' single points, 6 runs (1 to 3 atoms): 29 to 966 s each on 8 vCPUs (AMD EPYC, Intel Xeon).", "relaxations with the treatment undone, on the learned potential PET-MAD-S (1.6): 39 s on 32 vCPUs (AMD EPYC 9755).", "r²SCAN+rVV10 relaxations of the surfaces that products leave behind, in our DFT code, with other functionals' single points, 2 runs (55 to 65 atoms): 3,825 to 10,663 s each on 32 vCPUs (Intel Xeon 6975P-C).", "basin hopping on the learned potentials PET-MAD-XS and PET-MAD-S (1.6), 2 runs (68 atoms): 1,106 to 1,279 s each on 16 vCPUs (AMD EPYC, Intel Xeon).", "random changes to structures, with no calculation, 2 runs: 4 s each on 4 vCPUs (AMD EPYC).", "relaxations with a learned potential, and not DFT, 2 runs (68 atoms): 18 to 35 s each on one shared H100.", "r²SCAN+rVV10 relaxations of a coverage's candidates in our DFT code, with other functionals' single points (68 atoms): 19,493 s on 32 vCPUs (Intel Xeon Platinum 8488C)."]}